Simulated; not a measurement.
{"formula": "SrPt2O4", "space_group": "P-1", "property": "band gap", "method": {"name": "HSE06, without phonons or spin–orbit coupling", "program": "dft", "known_error": "In our tests HSE06 left no gap in two magnets that are measured to have one of about 1 eV or more."}, "notes": ["The calculation keeps the crystal's symmetry, so it could miss a gap that needs orbitals or charges to order, or atoms to pair.", "Spin–orbit coupling, which is left out, can open a gap in a partly filled 4d or 5d shell.", "The remaining notes are on the crystal's structure and ground state.", "Without a U, r²SCAN can turn an insulating oxide or halide with moments into a metal.", "r²SCAN can give a metal moments that are too large, or that the real one lacks, and can choose the wrong order."], "caution": "The crystal's structure or ground state is in some doubt; see the notes after the results.", "values": {"band_gap_eV": 0.0, "sizes_of_the_largest_moments_within_atomic_spheres_μB": {"Pt": 0.42, "O": 0.14}}, "structure": {"cell": {"a": 5.606, "b": 6.19, "c": 6.697, "alpha": 116.61, "beta": 95.93, "gamma": 109.68}, "sites": [["Sr", "2i", 0.3682, 0.7453, 0.6406], ["Pt", "1a", 0, 0, 0], ["Pt", "1b", 0, 0, 0.5], ["Pt", "1c", 0, 0.5, 0], ["Pt", "1e", 0.5, 0.5, 0], ["O", "2i", 0.037, 0.3727, 0.229], ["O", "2i", 0.138, 0.8983, 0.2226], ["O", "2i", 0.3525, 0.3144, 0.6553], ["O", "2i", 0.367, 0.1511, 0.9802]], "relaxed_in": "r²SCAN", "starting_structure": "a guess, made by putting other elements into another crystal's structure, and relaxing or resizing it with learned potentials"}, "ground_state": {"method": "r²SCAN", "program": "dft", "energy_above_hull_meV_per_atom": 0, "band_gap_eV": 0.0, "band_gap_with_spin_orbit_eV": 0.0, "magnetic_order": "antiferromagnetic", "kind_of_order_is_decided_in_this_method": false}, "notes_on_the_results": {"notes": ["The remaining notes are on the crystal's structure and ground state.", "The magnetic order is undecided, since the lowest states are too close to rank with confidence.", "Spin–orbit coupling takes the ground state's density of states at the Fermi level from 0.20 to 0.26 per eV per atom.", "The moments vanish in a run with spin–orbit coupling, so the magnetic order that is given may exist only without it."]}, "run_times": {"this_property": ["HSE06 single point with band energies, 2 runs (28 atoms, 40 k-points, bands at 9 k-points, spin-polarised): 43 to 49 min each on 32 vCPUs (AMD EPYC).", "PBEsol+U single point, 6 runs (28 atoms, 8 k-points, spin-polarised): 15 to 21 s each on 4 vCPUs (AMD EPYC), summing to 1.9 min.", "PBEsol+U search for the lowest filling of the orbitals (28 atoms, 8 k-points, spin-polarised, light settings): 19 s on 4 vCPUs (AMD EPYC).", "Together these used 49 vCPU-hours."]}}